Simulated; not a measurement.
{"subject": "a clean grain boundary", "material": "W (bcc)", "boundary": "Σ5 (110)/(7-10)[001] asymmetric tilt boundary", "method": "Plane-wave PAW DFT in our DFT code, at 0 K, without vibrations or spin–orbit coupling. The cell is a periodic bicrystal of 72 atoms, with two equivalent boundaries about 16 Å apart. r²SCAN relaxed its atoms (to 0.01 eV/Å, from a shaken start in place of the program's test for saddles) and its third vector, with the other two held at r²SCAN's bulk lattice. The boundary's energy is the bicrystal's excess over the perfect crystal, on the same k-points in the plane. The work of separation is the energy to part one boundary into two faces in the same repeat, so it has no plastic work and no larger reconstruction. The faces are as the cut leaves them, and may keep part of the boundary. r²SCAN relaxed the faces on a coarser mesh, and their energy is on the bicrystal's. The values in PBEsol and RPBE are single points on r²SCAN's structures, scaled evenly to each method's own bulk volume. The bicrystal's mesh has 96 k-points, a Gaussian smearing of 0.15 eV is extrapolated to none, and the smooth cutoff's middle is 450 eV in r²SCAN, 450 eV in PBEsol and 450 eV in RPBE. The search for lower electronic states was on for these energies.", "search": "Potentials only proposed the structures. 1,709 trials, many with annealing, varied the grains' slide and the boundary's number of atoms, in repeats of up to 2 coincidence cells. Most ran on the learned potential NEP89, and the learned potential PET-MAD ranked the best. The first two searches, which were independent, ended on the same energy. r²SCAN relaxed 5 candidates, and this is the lowest that ended soundly, or the simplest within 0.003 J/m² plus 0.7% of it. The cut is the weakest that the potential found among 46 flat and wavy ones.", "lab_check": "This sort missed its lab check, of clean boundaries in metals. The median of three of our higher-energy boundaries stood for a polycrystal. The energies were measured hot, and ours are at 0 K. Works of separation are unchecked.", "our_tests": "These are of samples from all our crystals. Of 62 boundaries searched again, about three times as long and from other seeds, 4 fell by 3 to 5% in energy and no other by over 1%. In 30, grains 1.7 times as thick changed the energy by 1.3% on average (at most 6.5%), and the excess volume by 0.03 Å (10% of its mean). Relaxing 13 again, with no symmetry and the program's own tolerances and test for saddles, left 12 within 0.5%, while one grain of the other transformed. On six, VASP's r²SCAN was within 3% of our DFT code's in the work of separation, and in the energy within 4%, or 0.003 J/m² for a twin of 0.02.", "geometry": {"disorientation_deg": 36.9, "lower_grain's_directions": {"x": "[001]", "y": "[1-10]"}, "r²SCAN_lattice_constants_A": [3.169, 3.169, 3.169], "in_series": ["the misorientation of the (310) twin, on other planes through [001], at 26.6° (the plane's inclination to (310))"]}, "boundary_energy_J_m2": {"r²SCAN": 2.904, "PBEsol": 2.751, "RPBE": 2.569}, "work_of_separation_J_m2": {"r²SCAN": 4.94, "PBEsol": 5.12, "RPBE": 4.29}, "agreement": "The methods agree on the sign of the boundary's energy, and span 12% of r²SCAN's value. The methods agree on the sign of the work of separation, and span 17% of r²SCAN's value.", "r²SCAN_plain_faces": {"about": "r²SCAN relaxed the perfect crystal's slab, 14 Å thick or more and in its smallest repeat, at the flat cut on this plane that the potential found weakest. Where the grains' planes differ, it's the mean of their two slabs. The work to those faces is the work of that cleaving less the boundary's energy.", "work_of_cleaving_the_perfect_crystal_J_m2": 7.84, "work_of_separation_to_those_faces_J_m2": 4.93}, "r²SCAN_form": {"about": "A bond joins atoms within 3.83 Å. An atom is disturbed if its nearest shells, of twelve or more atoms, lie, as a root mean square, over a tenth of the shortest bond from their places in either grain. A hole's radius is the distance from its middle to the nearest nucleus. Counts are for one boundary.", "excess_volume_A3_per_A2": 0.32, "repeat_in_coincidence_cells": 1, "repeat's_area_A2": 35.5, "the_boundary's_plane_is": "no mirror or glide plane", "disturbed_atoms_per_nm2": 33.8, "net_bonds_missing_per_nm2": 14.1, "bonds_cut_in_separation_per_nm2": 45.1, "shortest_distances_A": {"bicrystal": {"W–W": 2.57}, "bulk": {"W–W": 2.74}}, "roomiest_hole's_radius_A": {"bicrystal": 2.19, "bulk": 1.77}}, "r²SCAN_sites": {"about": "The 12 most disturbed of the boundary's unlike sites, and then the bulk's.", "columns": ["element", "height_over_the_boundary_A", "in_each_repeat", "bonds", "shortest_bond_A", "mean_bond_A", "voronoi_volume_A3", "bader_charge_e"], "rows": [["W", 0.37, 1, 12, 2.57, 2.86, 15.9, -0.07], ["W", 0.62, 1, 13, 2.67, 2.99, 17.4, 0.02], ["W", 0.93, 1, 14, 2.57, 3.11, 18.8, 0.05], ["W", -1.68, 1, 12, 2.64, 2.87, 16.4, 0.08], ["W", -1.66, 1, 13, 2.57, 2.9, 15.9, -0.06], ["W", -1.25, 1, 15, 2.68, 3.1, 18.6, 0.1], ["W", -1.54, 1, 13, 2.57, 2.99, 16.7, -0.15], ["W", -1.55, 1, 13, 2.67, 2.95, 16.8, -0.04], ["W", 1.41, 1, 14, 2.64, 3.01, 17.5, 0.04], ["W", 2.03, 1, 13, 2.64, 2.89, 15.7, -0.02], ["W", 2.3, 1, 13, 2.67, 2.93, 16.7, -0.03], ["W", 2.76, 1, 13, 2.62, 2.9, 16.0, -0.01], ["W", "bulk", null, 14, 2.74, 2.93, 15.9, 0.0]]}, "r²SCAN_other_forms": [{"repeat_in_coincidence_cells": 1, "boundary_energy_J_m2": 3.04, "excess_volume_A3_per_A2": 0.36}], "r²SCAN_structure": {"about": "The relaxed bicrystal, in Cartesian Å. One boundary lies at z = 16.46, and the other at about 2.", "cell": [[3.169, 0.0, 0.0], [-1.584, 11.204, 0.0], [0.656, 2.356, 32.911]], "atoms": ["W 1.30 3.10 0.13", "W -0.31 11.08 0.75", "W -0.54 8.13 1.23", "W -0.25 4.80 1.54", "W 2.92 1.76 1.79", "W 1.53 10.07 3.41", "W 0.09 7.83 3.70", "W 1.61 5.63 3.71", "W 1.50 1.09 3.82", "W 0.05 3.42 3.84", "W 0.00 10.07 5.87", "W 1.60 7.87 5.91", "W 0.01 5.62 5.96", "W 3.14 1.09 5.98", "W 1.59 3.37 6.01", "W 0.01 7.85 8.16", "W 1.59 10.08 8.16", "W 1.58 5.61 8.20", "W 1.58 1.11 8.21", "W 0.00 3.35 8.21", "W 1.59 7.85 10.41", "W 0.01 10.09 10.41", "W 0.00 5.59 10.42", "W 3.17 1.12 10.45", "W 1.58 3.35 10.45", "W 0.00 7.84 12.60", "W 1.61 10.12 12.63", "W 1.57 5.58 12.65", "W -0.02 3.34 12.70", "W 1.59 1.14 12.75", "W 1.53 7.79 14.78", "W 0.08 10.12 14.79", "W -0.02 5.58 14.91", "W 1.49 3.37 14.91", "W 3.22 1.13 15.21", "W 1.83 9.44 16.82", "W 1.83 6.40 17.08", "W 2.13 3.08 17.38", "W 0.31 11.32 17.86", "W 0.28 8.10 18.49", "W 0.34 4.96 18.76", "W 0.37 1.84 19.21", "W 1.90 9.95 19.77", "W 1.90 6.76 20.21", "W 1.94 3.64 20.57", "W 0.33 11.73 21.05", "W 0.32 8.58 21.53", "W 0.33 5.42 21.95", "W 3.51 2.30 22.38", "W 1.91 10.37 22.87", "W 1.91 7.23 23.31", "W 1.92 4.09 23.74", "W 0.33 12.16 24.19", "W 0.33 9.03 24.65", "W 0.33 5.88 25.08", "W 3.50 2.74 25.53", "W 1.91 10.82 26.00", "W 1.91 7.68 26.45", "W 1.91 4.53 26.88", "W 0.33 12.60 27.34", "W 0.32 9.47 27.79", "W 0.33 6.34 28.21", "W 3.50 3.19 28.66", "W 1.90 11.26 29.15", "W 1.91 8.14 29.58", "W 1.92 4.98 29.99", "W 0.33 13.03 30.48", "W 0.30 9.92 30.95", "W 0.34 6.80 31.32", "W 3.51 3.61 31.75", "W 1.87 11.72 32.32", "W 1.90 8.61 32.77"]}, "run_times": ["search for the boundary's low forms, on the learned potential NEP89 (in LAMMPS) and the learned potential PET-MAD, 2 runs: 268 to 460 s each on 16 vCPUs (AMD EPYC, Intel Xeon).", "r²SCAN relaxation of the bulk, in our DFT code (1 atoms): 18 s on 16 vCPUs (AMD EPYC).", "r²SCAN relaxation of one form of the boundary, with single points of it and of the perfect crystal, in our DFT code, 5 runs (63 to 72 atoms): 263 to 1,237 s each on 16 vCPUs (AMD EPYC).", "r²SCAN single points of the bicrystal and the perfect crystal, in our DFT code, 2 runs (35 atoms): 1,713 to 2,831 s each on 16 vCPUs (AMD EPYC, AMD EPYC 9755).", "search for the weakest cut, on the learned potential PET-MAD (72 atoms): 75 s on 16 vCPUs (AMD EPYC).", "r²SCAN relaxation and single point of the cleaved cell, in our DFT code, 2 runs (32 to 72 atoms): 1,844 to 2,729 s each on 16 vCPUs (AMD EPYC, Intel Xeon).", "PBEsol relaxation of the bulk, in our DFT code (1 atoms): 13 s on 16 vCPUs (AMD EPYC).", "PBEsol single points of the bicrystal and the perfect crystal, in our DFT code (72 atoms): 976 s on 16 vCPUs (AMD EPYC).", "PBEsol single point of the cleaved cell, in our DFT code (72 atoms): 1,350 s on 16 vCPUs (AMD EPYC).", "RPBE relaxation of the bulk, in our DFT code (1 atoms): 14 s on 16 vCPUs (AMD EPYC).", "RPBE single points of the bicrystal and the perfect crystal, in our DFT code (72 atoms): 1,239 s on 16 vCPUs (Intel Xeon).", "RPBE single point of the cleaved cell, in our DFT code (72 atoms): 728 s on 16 vCPUs (AMD EPYC).", "search for the perfect crystal's weakest flat cut, on the learned potential PET-MAD (7 atoms): 24 s on 8 vCPUs (AMD EPYC).", "r²SCAN relaxation and single point of the cleaved cell, in our DFT code (7 atoms): 163 s on 8 vCPUs (Intel Xeon)."]}